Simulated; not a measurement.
{"material": "amorphous Hf₅₈Al₄₂ oxynitride with 50% N", "family": "amorphous high-κ oxides", "design": {"base": "Hf", "second": "Al", "second_percent": 42, "third": null, "third_percent": 0, "fourth": null, "fourth_percent": 0, "nitrogen": 50}, "nominal_atomic_percent": {"Al": 17.27, "Hf": 23.85, "N": 29.44, "O": 29.44}, "method": "The learned potential PET-MAD-S 1.6 cooled 6 melts of about 99 atoms (starting temperature 4100 to 4500 K) at 91 to 99 K/ps, with its pressure corrected to DFT's, to 45% of their starting temperature, and then to 300 K in a few ps. r²SCAN+rVV10 then relaxed each glass's atoms and volume at 0 K. Springs kept the hot anions from pairing. So fast a quench leaves more disorder than a real glass has, and the composition may really crystallise or unmix. VASP then calculated the cells in r²SCAN+rVV10 at one k-point, without spin. A cell counts as relaxed if no force is over 0.15 eV/Å. A learned potential proposes how the ions follow a strain or a field, and directions in which it slides are pinned. That can leave one cell's modulus a fifth too high. The moduli are Voigt's averages, an upper bound. Neighbours are counted within 1.32 times the cation's usual distance to its three nearest anions, and their means are over the cations. The mean bond length averages each kind of bond's median. The formation energy is from the elements' crystals and molecules, whose runs had their own cutoff and k-meshes, with no correction. The electrons' responses are plain r²SCAN's. The spectrum is of independent electrons on a finer mesh, with the empty bands raised by HSE06's shift. Tauc's line is fitted where α is 30,000 to 200,000 per cm, and no gap is given where it ends well below the cells' lowest transitions. The index is at 633 nm, from ε∞ in a finite field, with that spectrum's dispersion.", "check_against_measurements": {"summary": "Against measurements on dense films and bulk glasses of oxides and oxynitrides, this method's mean error, and its root-mean-square error in a change, were: density 1% low and 5% (45 cases); Young's modulus 18% low and 21% (29 cases); index 1% high and 3% (34 cases); dielectric constant κ 3% low and 37% (76 cases); Tauc gap 13% low and 23% (31 cases, and 1 with no value). Over amorphous materials of all sorts, they were 1% high and 2% for 50 bond lengths, and 1% high and 13% for 53 coordination numbers. No formation energy or thermal conductivity was compared.", "properties": {"density": {"bar": "met", "least_change_taken_as_resolved": "12%"}, "Young's modulus": {"bar": "missed, with an error in a change of 21% (23% among films), against a bar of 11% and 64% for predicting no change", "least_change_taken_as_resolved": "26%"}, "refractive index": {"bar": "missed, with an error in a change of 4.1% among films, against a bar of 3.5% and 19% for predicting no change", "least_change_taken_as_resolved": "7%"}, "dielectric constant κ": {"bar": "missed, with an error in a change of 37% (45% among films), against a bar of 15% and 90% for predicting no change", "least_change_taken_as_resolved": "57%"}, "Tauc gap": {"bar": "missed, with an error in a change of 23%, against a bar of 9% and 39% for predicting no change", "least_change_taken_as_resolved": "26%"}, "mean bond length": {"bar": "missed, with an error in a change of 2.7% among films, against a bar of 2% and 22% for predicting no change", "least_change_taken_as_resolved": "4%"}, "mean coordination number": {"bar": "missed, with an error in a change of 13% (15% among films), against a bar of 10% and 69% for predicting no change", "least_change_taken_as_resolved": "17%"}}}, "density_g_per_cm3": {"mean": 7.692, "standard_error": 0.088, "cells": 6}, "youngs_modulus_gpa": {"mean": 172.094, "standard_error": 7.862, "cells": 6}, "refractive_index": {"mean": 2.271, "standard_error": 0.015, "cells": 4}, "static_dielectric_constant": {"mean": 18.77, "standard_error": 1.214, "cells": 4}, "tauc_gap_ev": {"mean": 3.615, "standard_error": 0.062, "cells": 4}, "mean_coordination": {"mean": 5.163, "standard_error": 0.065, "cells": 6}, "mean_bond_length_angstrom": {"mean": 2.037, "standard_error": 0.006, "cells": 6}, "formation_energy_ev_per_atom": {"mean": -2.499, "standard_error": 0.014, "cells": 6}, "reuss_lower_bound_on_youngs_modulus_gpa": 146.319, "neighbours": {"Al": {"N": {"number": 2.019, "median_distance_angstrom": 1.873}, "O": {"number": 2.262, "median_distance_angstrom": 1.814}}, "Hf": {"N": {"number": 3.38, "median_distance_angstrom": 2.15}, "O": {"number": 2.423, "median_distance_angstrom": 2.13}}, "N": {"Al": {"number": 1.189, "median_distance_angstrom": 1.873}, "Hf": {"number": 2.743, "median_distance_angstrom": 2.15}}, "O": {"Al": {"number": 1.324, "median_distance_angstrom": 1.814}, "Hf": {"number": 1.955, "median_distance_angstrom": 2.13}}}, "spectrum": {"note": "Near and below the gap it includes the defect states that so fast a quench leaves.", "photon_energy_ev": [2.6, 3.1, 3.6, 4.1, 4.6, 5.1, 5.6, 6.1, 6.6], "epsilon_2": [0.0, 0.0, 0.031, 0.43, 1.503, 2.628, 3.74, 4.678, 5.238]}, "notes_on_the_results": {"remarks": ["HSE06's highest filled and lowest empty levels at Γ, which may be a defect's, lie 3.58, 3.29, 3.77, 3.81 eV apart in the cells. It puts the six levels on each side of the gap 0.82 eV further apart, on average, than r²SCAN does.", "Tauc's line is fitted to the cells' mean r²SCAN spectrum of independent electrons, raised by that much, where α is 30,000 to 200,000 cm⁻¹. α first reaches 10,000 cm⁻¹ at 3.85 eV and 100,000 cm⁻¹ at 4.50 eV.", "The cells' own indices are 2.285, 2.300, 2.231, 2.270, and those cells' mean density is 7.645 g/cm³."]}, "run_times": ["melt and quench on the learned potential PET-MAD-S 1.6 (with VASP's single points, to correct its pressure), 6 runs (97 to 102 atoms): 5,044 to 7,190 s each on 4 vCPUs (AMD EPYC, Intel Xeon).", "r²SCAN+rVV10 relaxation in VASP, 6 runs (97 to 102 atoms): 331 to 603 s each on 16 vCPUs (AMD EPYC, Intel Xeon).", "r²SCAN response to a field in VASP, 4 runs (97 to 102 atoms): 1,028 to 1,431 s each on 16 vCPUs (AMD EPYC, Intel Xeon).", "r²SCAN+rVV10 force constants in VASP, 4 runs (97 to 102 atoms): 503 to 1,102 s each on 16 vCPUs (AMD EPYC).", "r²SCAN+rVV10 elastic constants in VASP, 6 runs (97 to 102 atoms): 693 to 1,038 s each on 16 vCPUs (AMD EPYC, Intel Xeon).", "HSE06 levels in VASP, 4 runs (97 to 102 atoms): 146 to 270 s each on 16 vCPUs (AMD EPYC, Intel Xeon).", "r²SCAN optical spectrum in VASP, 4 runs (97 to 102 atoms): 436 to 789 s each on 16 vCPUs (AMD EPYC, Intel Xeon)."]}